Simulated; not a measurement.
{"formula": "Nb2Co4Zn3", "space_group": "C2/m", "property": "electric field gradients and quadrupole couplings", "method": {"name": "r²SCAN", "program": "dft", "known_error": "In our tests on 74 crystals, none a known magnet or with a U, 83 quadrupole couplings lay typically 10% from the measured ones, but small ones can be far off, and in four salts with nearly degenerate d orbitals Fe's Mössbauer splittings were mostly 1.6 to 3 times too large."}, "notes": ["The gradients are for atoms at rest. Vzz is the tensor's principal value of largest size. A coupling is the size of eQVzz/h, for the isotope's tabulated quadrupole moment Q (Stone, IAEA, INDC(NDS)-0833, 2021). A site's number counts its element's sites in the structure's order.", "The gradients are those of the magnetic state, whose order, uneven filling of the orbitals or slight distortion can give a site a gradient or an asymmetry that the structure's symmetry forbids. Where it makes a site's atoms differ, the largest is given. An NQR line leaves out the hyperfine field of that order, which would split it.", "The remaining notes are on the crystal's structure and ground state.", "r²SCAN puts the magnetic metals Cr, Fe and Co too low in energy beside many of their compounds, so one that has been made can seem unstable, most of all where that element is among its competing phases.", "r²SCAN can give a metal moments that are too large, or that the real one lacks, and can choose the wrong order."], "caution": "Some of these results are doubtful; see the notes after them.", "values": {"sites": {"Nb": {"Vzz_1e21_V_per_m2": 2.25, "asymmetry": 0.43, "Vzz_axis": "along its bonds to Co and Zn", "isotope": "93Nb", "quadrupole_coupling_size_MHz": 17.4, "highest_NQR_line_MHz": 2.85}, "Co1": {"Vzz_1e21_V_per_m2": 1.71, "asymmetry": 0.53, "isotope": "59Co", "quadrupole_coupling_size_MHz": 17.4, "highest_NQR_line_MHz": 3.62}, "Co2": {"Vzz_1e21_V_per_m2": -0.38, "asymmetry": 0.95, "isotope": "59Co", "quadrupole_coupling_size_MHz": 3.87, "highest_NQR_line_MHz": 0.75}, "Zn1": {"Vzz_1e21_V_per_m2": 1.31, "asymmetry": 0.29, "isotope": "67Zn", "quadrupole_coupling_size_MHz": 3.86, "highest_NQR_line_MHz": 1.14}, "Zn2": {"Vzz_1e21_V_per_m2": -0.64, "asymmetry": 0.4, "isotope": "67Zn", "quadrupole_coupling_size_MHz": 1.89, "highest_NQR_line_MHz": 0.55}}}, "structure": {"cell": {"a": 7.175, "b": 4.247, "c": 7.793, "beta": 88.02}, "sites": [["Nb", "4i", 0.3348, 0, 0.7855], ["Co", "4i", 0, 0, 0.3418], ["Co", "4i", 0.333, 0, 0.1094], ["Zn", "2a", 0, 0, 0], ["Zn", "4i", 0.3313, 0, 0.4328]], "relaxed_in": "r²SCAN", "starting_structure": "a calculated one from the Alexandria database"}, "ground_state": {"method": "r²SCAN", "program": "dft", "energy_above_hull_meV_per_atom": 55, "magnetic_order": "antiferromagnetic"}, "notes_on_the_results": {"notes": ["By Löwdin's projections, Nb's d orbitals hold 4.78 electrons, and dxy + dx²−y² − (dxz + dyz)/2 − dz² is +0.02, with z along the axis of Vzz. These counts move charge from anions to cations, so they compare only between sites with like neighbours, and to about 0.03 electron. A positive imbalance makes Vzz more positive, but uneven p orbitals, which aren't counted, often outweigh it.", "At Co1, Co2, Zn1 and Zn2, a coarser mesh of k-points may change the gradient by up to a quarter, or by 0.04 × 10²¹ V/m² where it is small.", "Where the asymmetry is near 1, Vzz's sign and axis say little.", "The remaining notes are on the crystal's structure and ground state.", "Against the structure on which the magnetic orders were first compared, the lowest one's relaxation strains the crystal by up to 2.2%."]}, "run_times": {"this_property": ["r²SCAN single point with electric field gradients, 2 runs (18 atoms, spin-polarised): 57 s (384 k-points) and 87 s (800 k-points) on 16 vCPUs (AMD EPYC).", "r²SCAN single point (18 atoms, 384 k-points, spin-polarised): 76 s on 16 vCPUs (AMD EPYC).", "Together these used 59 vCPU-minutes."]}}